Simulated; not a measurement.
{"formula": "ZrGeTe3Se", "space_group": "Cmc2_1", "property": "dielectric response", "method": {"name": "r²SCAN perturbation theory for the field, and r²SCAN+rVV10 finite displacements for the vibrations, at 0 K", "program": "dft", "known_error": "In our tests against measurements, in r²SCAN, electronic permittivities over 5, in transition metals' compounds, were typically 16% too high (12 crystals), and static ones under 20 in those compounds were 13% off (10, mostly measured at room temperature)."}, "notes": ["In our tests on crystals that have gaps under 1.5 eV and no Pb or Bi, the electronic permittivity was up to 40% off.", "The indices and the reflectance, at normal incidence, hold well below the gap and above the vibrations, and the polarisability is by Clausius and Mossotti's relation. A single permittivity is a mean over directions, and the single index and the reflectance follow from the mean electronic permittivity. The principal indices are listed lowest first, and the birefringence is their spread.", "Tensors have x along a and y in the plane of a and b, and a Born tensor is that of the atom at its site's listed position, with a row for each direction of the field. An element's sites are numbered in the structure's order.", "The listed frequencies are harmonic, at Γ and transverse, with each degenerate set given once. Stability away from Γ wasn't calculated.", "The static permittivity is for a cell that keeps its shape, so it leaves out any part from a piezoelectric strain.", "The values leave out spin–orbit coupling.", "The remaining notes are on the crystal's structure and ground state.", "Without spin–orbit coupling, a narrow gap in r²SCAN+rVV10 of a compound of Sb, Te, Hg or Tl can be too wide as well as too narrow."], "caution": "Some of these results are doubtful; see the notes after them.", "structure": {"cell": {"a": 3.949, "b": 16.82, "c": 10.538}, "sites": [["Zr", "4a", 0, 0.1559, 0], ["Ge", "4a", 0, 0.275, 0.1925], ["Te", "4a", 0, 0.1196, 0.7156], ["Te", "4a", 0, 0.3918, 0.7002], ["Te", "4a", 0, 0.4756, 0.4779], ["Se", "4a", 0, 0.2392, 0.4211]], "relaxed_in": "r²SCAN+rVV10", "starting_structure": "a calculated one from the Open Quantum Materials Database"}, "values": {"static_permittivity": 14.3, "electronic_permittivity": 11.3, "ionic_permittivity": 2.92, "refractive_index": 3.37, "principal_refractive_indices": [3.05, 3.491, 3.536], "birefringence": 0.486, "reflectance_below_the_gap": 0.294, "electronic_polarisability_Å3_per_formula_unit": 32.4, "static_permittivity_tensor": [[17.2, 0, 0], [0, 10.3, 0], [0, 0, 15.3]], "electronic_permittivity_tensor": [[12.5, 0, 0], [0, 9.3, 0], [0, 0, 12.2]], "born_charges_e": [{"site": "Zr", "mean": 2.43, "tensor": [[3.89, 0, 0], [0, 0.87, -0.25], [0, -0.58, 2.53]]}, {"site": "Ge", "mean": 2.17, "tensor": [[2.96, 0, 0], [0, 1.54, 0.52], [0, 0.54, 2.02]]}, {"site": "Te1", "mean": -1.2, "tensor": [[-1.9, 0, 0], [0, -0.76, 0.23], [0, 0.53, -0.95]]}, {"site": "Te2", "mean": -1.03, "tensor": [[-0.87, 0, 0], [0, -0.58, -0.78], [0, -0.27, -1.64]]}, {"site": "Te3", "mean": -0.07, "tensor": [[-1.32, 0, 0], [0, 0.22, -0.29], [0, -0.69, 0.88]]}, {"site": "Se", "mean": -2.29, "tensor": [[-2.76, 0, 0], [0, -1.28, -0.66], [0, -1.12, -2.83]]}], "infrared_active_frequencies_cm-1": [43, 58, 64, 66, 75, 78, 84, 88, 96, 102, 114, 114, 124, 137, 137, 173, 184, 185, 186, 187, 195, 212, 219, 226, 227, 249, 249], "permittivity_that_each_adds": [0.24, 0.01, 0.11, 0.17, 0.1, 0.07, 0.0, 0.0, 0.0, 0.05, 0.19, 0.0, 0.0, 0.02, 0.04, 0.48, 0.67, 0.24, 0.06, 0.03, 0.01, 0.29, 0.0, 0.0, 0.07, 0.02, 0.03], "other_optical_frequencies_cm-1": [45, 56, 73, 112, 173, 184], "highest_polar_longitudinal_frequency_cm-1": 251}, "ground_state": {"method": "r²SCAN+rVV10", "program": "dft", "energy_above_hull_meV_per_atom": 6, "magnetic_order": "none"}, "notes_on_the_results": {"notes": ["Light that passes straight through the layers has indices of 3.491 and 3.536, which differ by 0.045. The least direct gap is only 0.74 eV in r²SCAN+rVV10, whose gaps are usually too narrow, so the electronic permittivity and the figures that grow with it may be too large. In our tests r²SCAN's ε∞ was 7% above measurement in GaAs, but 29% in Cu₂O, whose band edge has d states.", "For a field straight across the layers the static permittivity is 10.3. Of the 2.92 that the ions add to the mean permittivity, 0.67 comes from the vibration at 184 cm⁻¹ (kinetic energy 59% Ge and 36% Te), 0.48 from that at 173 cm⁻¹ (75% Zr) and 0.29 from that at 212 cm⁻¹ (39% Ge, 37% Se and 16% Te). The lowest vibration that adds 0.1 or more is at 43 cm⁻¹ (71% Te and 15% Ge), and adds 0.24. The polar vibrations' mean frequency, weighted by what each adds and taken over inverse squares, is 97 cm⁻¹.", "The lowest optical vibration's kinetic energy is 71% Te and 15% Ge, and the highest one's 53% Ge, 29% Zr and 16% Te."]}, "run_times": {"this_property": ["r²SCAN+rVV10 finite-difference Γ-point phonons with their ground state (12 atoms, 120 k-points): 4.7 min on 16 vCPUs (Intel Xeon).", "r²SCAN DFPT permittivity and Born charges with their ground state (12 atoms, 120 k-points, further k-points of its own for the field's response): 2.3 min on 16 vCPUs (Intel Xeon).", "Together these used 1.9 vCPU-hours."]}}